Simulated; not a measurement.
{"formula": "AlAs", "space_group": "P6_3mc", "property": "band gap", "method": {"name": "HSE06, without phonons or spin–orbit coupling, but for the values that name the coupling", "program": "dft", "known_error": "In our tests on 150 semiconductors to which it gave 1 to 4 eV, HSE06 missed the measured gap by 0.3 eV on average, and was up to about 1 eV too narrow in ionic ones."}, "notes": ["HSE06's band edges were sought on its k-mesh, at points where the ground state's bands lie at or near their edges, and where its own levels pointed to a narrower gap. So a place that symmetry doesn't fix is usually taken from those bands, and is only rough.", "The change that spin–orbit coupling makes to the gap is from HSE06 made self-consistent with it.", "In our tests on 16 gaps under 4 eV, HSE06 with the coupling was 0.2 eV narrower than measured on average, and it can be 1 eV narrower in an ionic crystal.", "Coordinates of k are in the reciprocal axes of the conventional cell."], "values": {"band_gap_eV": 2.39, "gap_type": "indirect", "valence_top_at": "Γ", "conduction_bottom_at": "near k = (0.5, 0, 0.38)", "least_direct_gap_eV": 2.53, "least_direct_gap_at": "Γ", "band_gap_with_spin_orbit_eV": 2.29, "least_direct_gap_with_spin_orbit_eV": 2.42}, "measured": ["Measured on AlAs (F-43m): band gap 2.16 eV (298 K).", "Measured on AlAs (F-43m): band gap 2.2 eV (298 K).", "Measured on AlAs (zinc blende, F-43m): band gap 2.15 eV (300 K, indirect).", "Measured on AlAs (zinc blende, F-43m): smallest direct gap 2.9 eV (photoresponse of surface barrier contact).", "Measured on AlAs (cubic, F-43m): smallest direct gap 2.95 eV.", "Measured on AlAs (F-43m): smallest direct gap 3.0 eV (300 K)."], "structure": {"cell": {"a": 4.007, "c": 6.586}, "sites": [["Al", "2b", "1/3", "2/3", 0], ["As", "2b", "1/3", "2/3", 0.3744]], "relaxed_in": "r²SCAN", "starting_structure": "a calculated one from the Alexandria database"}, "ground_state": {"method": "r²SCAN", "program": "dft", "energy_above_hull_meV_per_atom": 6, "band_gap_eV": 2.13, "magnetic_order": "none"}, "notes_on_the_results": {"notes": ["The remaining notes are on the crystal's structure and ground state.", "The crystal lies 6 meV per atom above another structure of this formula, a measured one (COD 1540257) in space group F-43m."]}, "run_times": {"this_property": ["HSE06 single point with band energies (4 atoms, 144 k-points, bands at 1 k-point): 12 s on 16 vCPUs (AMD EPYC).", "r²SCAN+SOC single point with band energies (4 atoms, 75 k-points, with a search for the band edges over many further k-points): 4 s on 4 vCPUs (AMD EPYC).", "HSE06+SOC single point with band energies (4 atoms, 144 k-points, bands at 1 k-point): 70 s on 16 vCPUs (AMD EPYC).", "Together these used 22 vCPU-minutes."]}}